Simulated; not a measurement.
{"subject": "4H-SiC with Ti on 2.78% of the Si sites (1.3×10²¹ cm⁻³)", "series": ["Dopants on 2.78% of the Si sites of 4H-SiC (1.3×10²¹ cm⁻³)", "Ti on Si in 4H-SiC"], "host": {"name": "4H-SiC", "space_group": "P6_3mc", "conventional_vectors_ang": {"a": [1.539, -2.665, 0.0], "b": [-3.078, 0.0, 0.0], "c": [0.0, 0.0, -10.077]}, "about": "Its lattice was relaxed beforehand in our DFT code, with r²SCAN.", "conduction_edge_at": "M", "valence_edge_at": "Γ"}, "cell": {"about": "One neutral dopant in a periodic cell with the undoped lattice, so the dopants form an ordered array, all of them substitutional, with no pairs, clusters or compensating defects. It doesn't show whether so much can be dissolved, or how much of it would be active in a real sample. In particular, one neutral dopant can't form a negative DX centre by taking another's electron.", "formula": "Si35C36Ti", "nearest_dopants_apart_ang": 9.2, "vectors_ang": [[9.233, 0.0, 0.0], [-4.617, 7.996, 0.0], [0.0, 0.0, 10.077]]}, "structure": {"method": "r²SCAN in VASP 6.6.1 (our patched build), on a k-mesh of 3×3×3, through Γ, with our own optimiser. PBEsol first relaxed 12 starts with no symmetry in a cell of 72 atoms: the dopant on each of the 2 distinct sites, and on the best one or two, with its neighbours moved out or in, with a bond broken in either of two ways, and shaken. r²SCAN then relaxed the lowest few there, each with the symmetry that it nearly had, and the best once more with no symmetry and a bond stretched. A form with less symmetry is taken only if it's lower by about 0.03 eV. In r²SCAN, a dopant whose valence differs from the replaced atom's began with a moment, and unless one is given lost it, or was lower without it. A hybrid's own relaxation, which wasn't run, might trap a carrier that this leaves free.", "site": "Si 2a, beside 4 C (quasi-cubic)", "point_group": "3m", "keeps_the_site's_symmetry": true, "dopant's_move_ang": 0.04, "bonds_ang": ["C 1.995", "C 1.995", "C 1.995", "C 2.023"], "the_replaced_atom's_bonds_ang": ["C 1.883", "C 1.883", "C 1.883", "C 1.889"], "atoms_near_the_dopant_ang": ["Ti 0.000 0.000 0.000", "C 0.000 -1.895 -0.624", "C -1.641 0.947 -0.624", "C 1.641 0.947 -0.624", "C 0.000 0.000 2.023", "Si 0.000 -1.800 -2.488", "Si -1.559 0.900 -2.488", "Si 1.559 0.900 -2.488", "C 0.000 0.000 -3.085", "Si -1.546 2.677 0.046", "Si 1.546 -2.678 0.046", "Si 3.092 0.000 0.046", "Si 1.546 2.677 0.046", "Si -3.092 0.000 0.046", "Si -1.546 -2.678 0.046", "Si -1.543 -0.891 2.578", "Si 1.543 -0.891 2.578", "Si 0.000 1.782 2.578", "C 3.078 -1.777 -0.581", "C 0.000 3.554 -0.581", "C -3.078 -1.777 -0.581", "C -1.538 2.666 1.935", "C 1.540 -2.665 1.935", "C 3.078 -0.001 1.935", "C 1.538 2.666 1.935", "C -3.078 -0.001 1.935", "C -1.540 -2.665 1.935"], "other_forms": [{"energy_over_it_eV": 0.11, "site": "Si 2b, beside 4 C (hexagonal)", "point_group": "3m", "keeps_the_site's_symmetry": true, "dopant's_move_ang": 0.01, "bonds_ang": ["C 1.995", "C 1.995", "C 1.995", "C 1.997"]}], "notes": ["Another site or form lies close, and the other methods might prefer it."]}, "lattice_strain": {"method": "r²SCAN in VASP 6.6.1 (our patched build): the doped cell's stress, less the undoped cell's and corrected for the plane waves' cutoff and the forces left on its atoms, over the host's stiffness. This is the strain that would free the cell, to first order, averaged over the dopant's orientations. It includes the free carriers' own effect. The bands below are at the undoped lattice, and the gap's further change is the undoped host's under this strain, in r²SCAN.", "known_error": "Against measured lattices, for 17 dopants in Si, Ge, diamond, GaAs, GaSb and two oxides, the median error in the strain over the dopants' density was 0.25 Å³, or 9%, with every sign right, which passed our check. In those oxides, Nb's in SrTiO₃ was 1% too large, and Sn's in In₂O₃ 37% too small. It has no layered host.", "mean_linear_strain_percent": 0.244, "by_axis_percent": {"across c": 0.286, "along c": 0.158}, "linear_strain_over_the_dopants'_density_ang3": 1.81, "gap's_further_change_eV": 0.005}, "bands": {"method": "Each method is a self-consistent run in VASP 6.6.1 (our patched build) on the structure above, with a Gaussian smearing of 0.08 eV and no spin–orbit coupling. Our own script unfolds its orbitals by projecting them on the host's Bloch states. A doped cell's band edge is where most of the weight of the host's edge state has gone, so the dopant's own states may lie in the gap beyond it. Where the dopant splits degenerate states, an edge or valley is the mean of those that fold onto one k-point of the cell. Changes are from the same cell with no dopant, and an edge's own shift is against the mean potential at the cores of the host's atoms beyond the dopant's neighbours. A share on an atom is that of the weight within all the atoms' spheres. Carriers count as free where over half of their orbital (or 35%, if that gives a whole number of them) lies on the host's few states nearest the edge, or nearly all on its nearest dozen, and the edge itself holds some. Two filled orbitals that share one such state evenly count as one. The plane waves reach 430 eV, with the PAW files C_GW, Si_GW and Ti_sv. Levels are from the doped cell's valence edge, and their ranges are over the k-points that were run. The dopant's own are the states with over a quarter of their weight on it, within the energies that were looked at.", "known_error": "For 11 isovalent dopants in tetrahedral hosts and In₂O₃, HSE06's change of gap, with the lattice free, always had the measured sign, and a median error of 0.02 eV, or 18% (15 to 34% in the meta-GGAs). It missed our check on the differences between one host's dopants. In our tests on F in ZnO and Al in Si, a cutoff of 620 eV with finer grids moved the meta-GGAs' change of gap, Fermi level and mass by at most 1%. For Al in 54 atoms of Si, a finer k-mesh moved HSE06's by 3%, 1% and under 1%. The array's shape matters. For 147 dopants in two shapes of cell, scaled to one concentration, r²SCAN's change of gap differed by a median of 0.012 eV (28% of it), and for one in ten by over 0.04 eV, or more than its own size.", "HSE06, a screened hybrid": {"k_mesh": "2×2×2, shifted off Γ", "spin": "It was run without spin.", "outcome": "It gives no free carriers.", "undoped_gap_eV": 3.137, "gap_change_eV": 0.01, "conduction_edge": {"shift_eV": -0.072, "weight_kept_percent": 89, "on_the_dopant_percent": 23.0, "split_between": [{"shift_eV": -0.183, "weight_percent": 53}, {"shift_eV": 0.096, "weight_percent": 35}]}, "valence_edge": {"shift_eV": -0.082, "weight_kept_percent": 95, "on_the_dopant_percent": 1.2}, "gap_between_the_cell's_filled_and_empty_bands_at_the_k_points_run_eV": 3.035, "dopant's_own_levels": [{"shell": "d", "lies": "in the conduction band", "filled_percent": 0, "on_the_dopant_percent": 34}, {"shell": "d", "lies": "in the conduction band", "mean_eV": 3.82, "filled_percent": 0, "on_the_dopant_percent": 64}, {"shell": "d", "lies": "in the conduction band", "filled_percent": 0, "on_the_dopant_percent": 34}], "energies_looked_at_eV": [-1.2, 6.6], "notes": ["The cell's own gap is narrower than that between these edges, since other states lie between them."]}, "r²SCAN, a meta-GGA": {"k_mesh": "6×6×6, shifted off Γ", "spin": "It was run without spin.", "outcome": "It gives no free carriers.", "undoped_gap_eV": 2.605, "gap_change_eV": -0.035, "conduction_edge": {"shift_eV": -0.113, "weight_kept_percent": 74, "on_the_dopant_percent": 35.0, "split_between": [{"shift_eV": -0.186, "weight_percent": 53}, {"shift_eV": 0.064, "weight_percent": 21}, {"shift_eV": 0.241, "weight_percent": 18}]}, "valence_edge": {"shift_eV": -0.078, "weight_kept_percent": 95, "on_the_dopant_percent": 1.3}, "gap_between_the_cell's_filled_and_empty_bands_at_the_k_points_run_eV": 2.498, "dopant's_own_levels": [{"shell": "d", "lies": "in the conduction band", "mean_eV": 3.12, "range_eV": [2.52, 5.08], "filled_percent": 0, "on_the_dopant_percent": 57}], "energies_looked_at_eV": [-1.1, 6.1], "notes": ["The cell's own gap is narrower than that between these edges, since other states lie between them."]}, "TASK, a meta-GGA made for band gaps": {"k_mesh": "6×6×6, shifted off Γ", "spin": "It was run without spin.", "outcome": "It gives no free carriers.", "undoped_gap_eV": 2.955, "gap_change_eV": 0.009, "conduction_edge": {"shift_eV": -0.072, "weight_kept_percent": 80, "on_the_dopant_percent": 42.0, "split_between": [{"shift_eV": -0.203, "weight_percent": 55}, {"shift_eV": 0.085, "weight_percent": 11}, {"shift_eV": 0.216, "weight_percent": 25}]}, "valence_edge": {"shift_eV": -0.081, "weight_kept_percent": 95, "on_the_dopant_percent": 1.2}, "gap_between_the_cell's_filled_and_empty_bands_at_the_k_points_run_eV": 2.832, "dopant's_own_levels": [{"shell": "d", "lies": "in the conduction band", "mean_eV": 3.47, "range_eV": [2.85, 5.6], "filled_percent": 0, "on_the_dopant_percent": 60}], "energies_looked_at_eV": [-1.2, 6.5], "notes": ["The cell's own gap is narrower than that between these edges, since other states lie between them."]}, "LAK, a meta-GGA made for gaps and bonding": {"k_mesh": "6×6×6, shifted off Γ", "spin": "It was run without spin.", "outcome": "It gives no free carriers.", "undoped_gap_eV": 3.008, "gap_change_eV": 0.011, "conduction_edge": {"shift_eV": -0.068, "weight_kept_percent": 81, "on_the_dopant_percent": 42.0, "split_between": [{"shift_eV": -0.252, "weight_percent": 45}, {"shift_eV": -0.01, "weight_percent": 10}, {"shift_eV": 0.161, "weight_percent": 36}]}, "valence_edge": {"shift_eV": -0.079, "weight_kept_percent": 95, "on_the_dopant_percent": 1.3}, "gap_between_the_cell's_filled_and_empty_bands_at_the_k_points_run_eV": 2.836, "dopant's_own_levels": [{"shell": "d", "lies": "in the conduction band", "mean_eV": 3.38, "range_eV": [2.85, 5.44], "filled_percent": 0, "on_the_dopant_percent": 61}], "energies_looked_at_eV": [-1.1, 6.5], "notes": ["The cell's own gap is narrower than that between these edges, since other states lie between them."]}}, "run_times": ["PBEsol relaxation of a doped cell in VASP, 12 runs (72 atoms): 117 to 469 s each on 8 vCPUs (AMD EPYC, Intel Xeon).", "r²SCAN relaxation of a doped cell in VASP, 2 runs (72 atoms): 443 to 518 s each on 16 vCPUs (AMD EPYC).", "r²SCAN relaxation of a doped cell in VASP (72 atoms): 934 s on 32 vCPUs (AMD EPYC).", "r²SCAN stress of the doped cell in VASP (72 atoms): 866 s on 32 vCPUs (Intel Xeon).", "r²SCAN stress of the undoped cell in VASP (72 atoms): 927 s on 32 vCPUs (AMD EPYC).", "r²SCAN bands of the doped cell in VASP (72 atoms): 966 s on 32 vCPUs (Intel Xeon).", "r²SCAN bands of the undoped cell in VASP (72 atoms): 363 s on 32 vCPUs (AMD EPYC).", "TASK bands of the doped cell in VASP (72 atoms): 1,267 s on 32 vCPUs (AMD EPYC).", "TASK bands of the undoped cell in VASP (72 atoms): 345 s on 32 vCPUs (Intel Xeon).", "LAK bands of the doped cell in VASP (72 atoms): 888 s on 32 vCPUs (AMD EPYC).", "LAK bands of the undoped cell in VASP (72 atoms): 442 s on 32 vCPUs (AMD EPYC).", "HSE06 bands of the doped cell in VASP (72 atoms): 1,653 s on 32 vCPUs (Intel Xeon).", "HSE06 bands of the undoped cell in VASP (72 atoms): 2,150 s on 32 vCPUs (AMD EPYC)."]}